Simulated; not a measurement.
{"formula": "SnGeTe2", "space_group": "R3m", "property": "orbital make-up of the electronic states", "method": {"name": "r²SCAN+rVV10, with Löwdin's projections of the states", "program": "our DFT code", "known_error": "In our tests on 61 crystals, our DFT code and VASP agreed within 0.05 eV on a centre and 1 point on a share nine times in ten, but another choice of orbitals often changes a share by 10 to 60% of itself, and typically moves a centre by 0.1 eV, or by 0.3 for an early metal's d and 0.7 for a metal's p."}, "notes": ["Our DFT code projects the states on free atoms' orbitals, made orthogonal by Löwdin's method, and our own script averages over energy, so counts and shares are approximate.", "A shell's centre is the mean energy of the middle 80% of its filled states, over all its element's atoms, and its marks are the means around their 10% and 90% points. Its count includes its share of the bonds, so a formally empty shell has one too.", "Energies are from the valence-band top, and states are counted down to −17 eV. A shell may have gaps between its marks, so its centre is a mean and needn't be a level. Weight in a distant band can pull a mark far out, and the centre too.", "The shares of the highest filled and the lowest empty state are means over any states that are degenerate with them. Those within 0.3 eV can differ, since a flatter band nearby can outweigh that state.", "The rest of the states lies in shells that aren't named, such as most elements' outer s, or in no orbital, as between the atoms.", "These states are calculated without spin–orbit coupling, which would split Sn 5p and Te 5p, and could mix or swap the make-up of the band edges.", "The remaining notes are on the crystal's structure and ground state.", "With spin–orbit coupling a gap in r²SCAN+rVV10 is usually too narrow, so it needn't be nearer the real one than the gap without."], "caution": "The crystal's structure or ground state is in some doubt; see the notes after the results.", "values": {"filled_shells": {"Sn 5s": {"electrons_per_atom": 1.9, "centre_eV": -6.66, "lower_mark_eV": -9.8, "upper_mark_eV": -1.8}, "Sn 5p": {"electrons_per_atom": 2.0, "centre_eV": null, "lower_mark_eV": null, "upper_mark_eV": -1.4}, "Ge 4s": {"electrons_per_atom": 1.9, "centre_eV": -7.72, "lower_mark_eV": -11.7, "upper_mark_eV": -1.6}, "Ge 4p": {"electrons_per_atom": 2.2, "centre_eV": null, "lower_mark_eV": null, "upper_mark_eV": -1.6}, "Te 5s": {"electrons_per_atom": 1.8, "centre_eV": -11.72, "lower_mark_eV": -12.9, "upper_mark_eV": -7.0}, "Te 5p": {"electrons_per_atom": 4.2, "centre_eV": -3.3, "lower_mark_eV": -7.0, "upper_mark_eV": -1.4}}, "shares_within_0.3_eV_of_the_valence_band_top_percent": {"Te 5p": 61, "Ge 4s": 15, "Sn 5s": 10, "Ge 4p": 6, "Sn 5p": 4, "Te 5s": 2, "the rest": 2}, "shares_within_0.3_eV_of_the_conduction_band_bottom_percent": {"Sn 5p": 44, "Ge 4p": 22, "Te 5p": 20, "Te 5s": 7, "Ge 4s": 2, "Sn 5s": 1, "the rest": 5}, "shares_of_the_highest_filled_state_percent": {"Te 5p": 58, "Ge 4s": 17, "Sn 5s": 12, "Ge 4p": 5, "Te 5s": 3, "Sn 5p": 1, "the rest": 3}, "shares_of_the_lowest_empty_state_percent": {"Sn 5p": 47, "Ge 4p": 25, "Te 5s": 11, "Te 5p": 9, "Sn 5s": 1, "Ge 4s": 1, "the rest": 5}}, "structure": {"cell": {"a": 4.184, "c": 24.708}, "sites": [["Sn", "3a", 0, 0, 0], ["Ge", "3a", 0, 0, 0.1752], ["Te", "3a", 0, 0, 0.5974], ["Te", "3a", 0, 0, 0.7841]], "relaxed_in": "r²SCAN+rVV10", "starting_structure": "a calculated one from the Alexandria database"}, "ground_state": {"method": "r²SCAN+rVV10", "program": "our DFT code", "energy_above_hull_meV_per_atom": 63, "magnetic_order": "none"}, "notes_on_the_results": {"notes": ["Part of Sn 5p lies far down, among the s bands, which pull its lower mark down to −10.2 eV, and can pull its centre too, which comes out at −3.62 eV, so neither is given as a value.", "Part of Ge 4p lies far down, among the s bands, which pull its lower mark down to −10.8 eV, and can pull its centre too, which comes out at −4.10 eV, so neither is given as a value.", "The remaining notes are on the crystal's structure and ground state.", "Another structure of this formula, one from Alexandria in space group R-3m, lies 27 meV per atom below the crystal.", "In r²SCAN+rVV10, a gap as narrow as this crystal's is often half the real one, or less."]}, "run_times": {"this_property": ["Our DFT code, r²SCAN+rVV10 single point with density of states (4 atoms, 8×8×8 k-mesh, 16×16×16 k-mesh for the density of states): 18 s on 16 vCPUs (AMD EPYC)."]}}